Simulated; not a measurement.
{"material": "amorphous SiO₂/largely crystalline HfO₂ with an oxide layer of 50% Cs and 50% Te", "family": "dipole layers between amorphous silica and largely crystalline hafnia", "design": {"dopant": "Te", "codopant": "Cs", "share": 50}, "added_cations_1e14_per_cm2": {"Cs": 3.63, "Te": 3.63}, "method": "Learned potentials made this structure. NEP89 quenched the two films, and PET-MAD relaxed them, and then, with every mass set to 25 u, melted the middle of the stack at 5000 K, held it at 3200 K for 4.5 ps, cooled it to 1400 K in 9 ps and then to 100 K, and relaxed it. r²SCAN at 500 eV (PAW, Γ point, dipole correction) then relaxed it for up to 12 steps, towards 0.12 eV/Å. Atoms tagged 0 stayed where the potentials put them, and those tagged 2 moved as one body. The undoped stacks' and crystalline oxides' values were calculated beforehand in the DFT code, with the same PAW files. A threshold shift is the vacuum step of a blank, which is the same stack with a layer of HfO₂, less this stack's.", "check_against_measurements": "This method missed its check: for six elements, differences between mean shifts were 0.32 V off, where 0.25 was allowed and predicting no change gives 0.44. That supports a large change's direction, and not its size. The other quantities are unchecked. No measured shift was compared for Cs. No measured shift was compared for Te.", "limits": "There is no silicon channel, gate metal or fixed charge, and the layer was put at the interface by hand. The potentials have no explicit long-range electrostatics. PET-MAD's energies favour large dipoles more than r²SCAN's do, so it probably exaggerates differences between layers. The slab's free faces can set its gap. The melt's height is fixed by an assumed volume for each oxide, which the added thickness mostly repeats.", "note": "This is one small glass. Its step scatters from glass to glass by 0.6 to 1.2 V, depending on the layer, so only the mean of many is a prediction. A state's shares are as the DFT code divides it among the atoms, and another division would give other shares.", "zero_of_the_shifts": "The blank only adds HfO₂ to HfO₂, which should shift nothing, yet its vacuum step lies 0.26 ± 0.05 V from that of the stack with no layer, for an unknown cause. So the zero of these shifts is unsure by about that much, and those from the blank were mostly more negative than the measured ones.", "threshold_shift_of_all_cells_V": {"mean": -1.445, "standard_error": 0.093, "cells": 127, "mean_from_the_stack_with_no_layer": -1.183}, "r2SCAN": {"vacuum_step_hafnia_less_silica_eV": 0.377, "slab_gap_eV": 2.443, "highest_filled_state_shares": {"O": 0.94, "Si": 0.0, "Hf": 0.05, "Cs": 0.01, "Te": 0.0}, "lowest_empty_state_shares": {"O": 0.46, "Si": 0.02, "Hf": 0.01, "Cs": 0.03, "Te": 0.49}, "threshold_shift_V": -1.479, "largest_force_left_eV_per_angstrom": 0.092, "dopants": {"Cs": {"effective_coordination_number": 6.34, "oxygen_bond_angstrom": 3.181, "share_of_its_oxygens_on_Si": 0.32, "share_of_its_oxygens_on_Hf": 0.73}, "Te": {"effective_coordination_number": 2.96, "oxygen_bond_angstrom": 1.886, "share_of_its_oxygens_on_Si": 0.42, "share_of_its_oxygens_on_Hf": 0.25}}, "Si_O_Si_bridges": 43, "oxygens_on_one_Si": 10, "O_O_bonds": 0}, "structure_from_the_learned_potentials": {"cell_angstrom": [10.5, 10.5, 30.0], "elements": "O Si O Si O O Si Si O Si O Si O O O O Si O O O O Si Si O O O Si O O O O O Si O O O O Si O O O O Si O O Si Si Si O O O Si O O Si O O O O O O Si Si O O O O O Si Si Si Si O O O O O Hf O Hf O Hf O O O O Hf O O O Hf O O O Hf Hf O O O O O Hf O O O Hf O O O O O Hf Hf Hf Hf Hf Hf O O Hf O O O O Hf Hf O Hf O O Hf O Hf O O O O Hf Hf Hf O O O O O O Cs O O Cs Cs O Te O Cs O O Te Te Te O O", "tags": "110001111000001110101000011001101010100010010100000011001001111111111100121211121111221212211211111221221222122112122122212212122222111122121211111111111111111111", "positions_angstrom": [[9.43, 8.729, 11.709], [6.738, 1.111, 10.498], [5.775, 4.204, 5.408], [0.482, 7.724, 6.051], [7.397, 4.171, 7.418], [2.8, 3.831, 9.84], [4.42, 10.231, 11.858], [7.065, 7.622, 17.614], [3.777, 7.28, 12.908], [7.151, 4.893, 5.971], [1.87, 5.605, 8.286], [2.647, 4.184, 8.297], [4.549, 8.046, 6.309], [10.038, 4.964, 7.282], [6.821, 2.397, 9.496], [7.435, 5.204, 10.005], [6.439, 6.473, 9.668], [0.224, 9.252, 5.507], [7.486, 7.72, 9.651], [6.677, 8.81, 7.422], [5.364, 1.0, 11.353], [1.114, 0.074, 5.959], [10.056, 5.0, 5.651], [2.691, 8.866, 8.212], [0.391, 0.531, 7.327], [0.286, 1.338, 11.905], [2.586, 4.06, 11.411], [0.072, 7.45, 7.626], [1.223, 1.496, 5.178], [10.049, 5.796, 9.713], [1.999, 0.387, 10.048], [8.544, 4.627, 5.147], [2.6, 9.349, 9.758], [0.797, 4.043, 5.171], [2.522, 2.549, 11.922], [3.434, 2.932, 5.462], [6.876, 10.255, 9.652], [5.918, 7.465, 6.94], [4.088, 4.281, 7.561], [10.306, 6.548, 5.169], [7.008, 6.922, 16.128], [8.363, 1.619, 7.512], [0.286, 5.98, 8.307], [8.053, 1.277, 11.514], [2.669, 10.062, 6.012], [8.937, 4.979, 10.552], [9.507, 0.617, 8.135], [7.537, 9.067, 8.767], [5.611, 6.534, 8.232], [2.092, 7.518, 5.999], [8.942, 9.605, 8.24], [4.738, 3.371, 6.365], [9.872, 1.159, 9.579], [9.357, 3.409, 10.71], [7.131, 2.637, 7.902], [1.788, 3.089, 7.424], [9.135, 5.544, 12.07], [5.706, 2.26, 7.135], [6.842, 6.506, 6.003], [2.249, 9.435, 17.348], [4.052, 9.348, 10.508], [9.504, 1.814, 10.966], [4.781, 6.087, 12.326], [5.377, 6.532, 10.884], [1.204, 4.791, 11.832], [1.555, 8.287, 10.501], [5.162, 9.528, 13.077], [2.906, 0.183, 12.401], [1.903, 1.129, 11.519], [0.094, 5.476, 12.787], [1.808, 2.898, 5.787], [3.081, 8.616, 6.647], [3.611, 5.612, 19.169], [2.02, 9.064, 24.849], [7.518, 4.109, 15.107], [5.52, 9.062, 24.845], [8.455, 8.407, 17.768], [0.238, 6.796, 20.627], [5.695, 8.054, 20.83], [3.771, 2.665, 24.411], [0.605, 5.546, 19.167], [3.621, 1.579, 20.729], [2.039, 0.241, 21.102], [0.876, 2.82, 18.94], [3.773, 4.134, 23.02], [7.272, 4.133, 23.029], [5.338, 4.47, 19.081], [2.029, 6.621, 24.794], [9.461, 2.094, 15.332], [0.27, 4.137, 23.033], [7.27, 2.66, 24.416], [0.246, 0.25, 19.11], [5.467, 0.511, 21.162], [9.02, 6.62, 24.801], [3.728, 6.93, 20.714], [1.974, 9.414, 19.452], [9.059, 2.659, 20.556], [0.321, 8.26, 19.179], [5.422, 4.356, 17.053], [2.024, 3.813, 24.841], [7.274, 1.408, 22.83], [5.368, 9.545, 19.517], [3.779, 6.662, 22.835], [0.263, 1.411, 22.835], [2.052, 5.527, 21.279], [5.523, 5.252, 23.317], [0.268, 9.383, 23.036], [7.273, 6.661, 22.839], [5.557, 5.417, 21.048], [3.769, 9.382, 23.029], [9.018, 3.812, 24.849], [0.288, 1.712, 20.565], [2.042, 4.229, 19.708], [3.772, 7.914, 24.422], [5.952, 5.433, 15.471], [0.27, 7.916, 24.429], [9.02, 5.253, 23.325], [3.717, 8.341, 19.291], [5.522, 1.369, 24.781], [7.27, 7.913, 24.425], [3.769, 1.408, 22.83], [9.082, 0.173, 21.171], [7.272, 9.38, 23.031], [5.522, 6.618, 24.795], [9.163, 9.491, 19.362], [0.269, 2.665, 24.419], [3.852, 3.106, 19.374], [5.521, 10.496, 23.312], [0.272, 6.663, 22.844], [9.018, 9.064, 24.853], [2.019, 10.5, 23.318], [5.518, 3.81, 24.842], [7.324, 6.66, 20.785], [1.973, 7.988, 20.992], [6.874, 6.371, 18.735], [8.98, 5.548, 21.194], [2.019, 1.373, 24.786], [9.019, 0.0, 23.319], [7.446, 1.535, 20.694], [2.023, 5.253, 23.319], [3.784, 0.327, 19.173], [9.016, 1.37, 24.792], [4.12, 6.411, 15.436], [1.999, 2.804, 21.194], [7.283, 0.058, 19.26], [5.882, 5.74, 13.431], [2.118, 4.085, 16.093], [2.574, 1.113, 15.549], [2.334, 8.742, 14.663], [8.973, 4.039, 17.985], [5.291, 1.334, 16.763], [10.326, 4.596, 14.151], [1.503, 10.172, 15.842], [6.492, 2.947, 19.624], [7.926, 9.347, 14.247], [5.886, 8.718, 17.731], [3.827, 4.797, 12.089], [4.172, 8.159, 14.59], [8.826, 3.244, 14.084], [0.658, 8.656, 12.215], [0.625, 6.95, 13.176], [8.798, 8.004, 20.644]]}, "structure_after_r2SCAN": {"cell_angstrom": [10.5, 10.5, 30.0], "elements": "O Si O Si O O Si Si O Si O Si O O O O Si O O O O Si Si O O O Si O O O O O Si O O O O Si O O O O Si O O Si Si Si O O O Si O O Si O O O O O O Si Si O O O O O Si Si Si Si O O O O O Hf O Hf O Hf O O O O Hf O O O Hf O O O Hf Hf O O O O O Hf O O O Hf O O O O O Hf Hf Hf Hf Hf Hf O O Hf O O O O Hf Hf O Hf O O Hf O Hf O O O O Hf Hf Hf O O O O O O Cs O O Cs Cs O Te O Cs O O Te Te Te O O", "tags": "110001111000001110101000011001101010100010010100000011001001111111111100121211121111221212211211111221221222122112122122212212122222111122121211111111111111111111", "positions_angstrom": [[9.517, 8.725, 11.778], [6.759, 1.123, 10.495], [5.775, 4.204, 5.408], [0.482, 7.724, 6.051], [7.397, 4.171, 7.418], [2.857, 3.827, 9.827], [4.464, 10.245, 11.831], [7.457, 7.785, 17.529], [3.944, 7.282, 12.962], [7.151, 4.893, 5.971], [1.87, 5.605, 8.286], [2.647, 4.184, 8.297], [4.549, 8.046, 6.309], [10.038, 4.964, 7.282], [6.833, 2.408, 9.488], [7.47, 5.21, 10.013], [6.457, 6.465, 9.673], [0.224, 9.252, 5.507], [7.498, 7.717, 9.636], [6.677, 8.81, 7.422], [5.37, 1.041, 11.316], [1.114, 0.074, 5.959], [10.056, 5.0, 5.651], [2.691, 8.866, 8.212], [0.391, 0.531, 7.327], [0.324, 1.351, 11.885], [2.655, 4.064, 11.402], [0.072, 7.45, 7.626], [1.223, 1.496, 5.178], [10.059, 5.81, 9.711], [2.03, 0.398, 10.032], [8.544, 4.627, 5.147], [2.625, 9.356, 9.764], [0.797, 4.043, 5.171], [2.572, 2.551, 11.91], [3.434, 2.932, 5.462], [6.892, 10.265, 9.646], [5.918, 7.465, 6.94], [4.088, 4.281, 7.561], [10.306, 6.548, 5.169], [7.33, 7.074, 16.036], [8.363, 1.619, 7.512], [0.286, 5.98, 8.307], [8.08, 1.282, 11.496], [2.669, 10.062, 6.012], [8.969, 4.984, 10.574], [9.507, 0.617, 8.135], [7.537, 9.067, 8.767], [5.611, 6.534, 8.232], [2.092, 7.518, 5.999], [8.942, 9.605, 8.24], [4.738, 3.371, 6.365], [9.889, 1.156, 9.569], [9.388, 3.41, 10.678], [7.131, 2.637, 7.902], [1.788, 3.089, 7.424], [9.214, 5.525, 12.089], [5.706, 2.26, 7.135], [6.842, 6.506, 6.003], [2.712, 9.54, 17.275], [4.093, 9.367, 10.474], [9.534, 1.819, 10.957], [4.875, 6.063, 12.358], [5.406, 6.518, 10.884], [1.264, 4.799, 11.763], [1.603, 8.301, 10.534], [5.256, 9.559, 13.02], [2.943, 0.177, 12.373], [1.944, 1.138, 11.506], [0.191, 5.452, 12.78], [1.808, 2.898, 5.787], [3.081, 8.616, 6.647], [4.034, 5.801, 19.102], [2.447, 9.268, 24.774], [7.784, 4.17, 15.129], [5.947, 9.266, 24.77], [8.856, 8.572, 17.64], [0.645, 6.979, 20.552], [6.13, 8.252, 20.75], [4.198, 2.868, 24.336], [1.025, 5.725, 19.1], [4.035, 1.758, 20.662], [2.452, 0.434, 21.013], [1.344, 2.989, 18.828], [4.2, 4.338, 22.945], [7.699, 4.336, 22.954], [5.758, 4.656, 19.053], [2.456, 6.825, 24.718], [9.542, 1.987, 15.243], [0.697, 4.341, 22.958], [7.696, 2.864, 24.341], [0.671, 0.428, 18.978], [5.895, 0.704, 21.075], [9.446, 6.824, 24.726], [4.147, 7.119, 20.648], [2.392, 9.581, 19.394], [9.496, 2.839, 20.445], [0.73, 8.439, 19.097], [5.749, 4.506, 17.008], [2.451, 4.016, 24.766], [7.701, 1.611, 22.754], [5.792, 9.739, 19.453], [4.205, 6.866, 22.76], [0.69, 1.615, 22.76], [2.475, 5.732, 21.202], [5.95, 5.455, 23.242], [0.695, 9.586, 22.96], [7.7, 6.864, 22.763], [5.981, 5.61, 20.967], [4.196, 9.586, 22.953], [9.445, 4.015, 24.774], [0.715, 1.888, 20.468], [2.471, 4.418, 19.648], [4.198, 8.117, 24.347], [6.252, 5.563, 15.46], [0.697, 8.119, 24.354], [9.447, 5.456, 23.25], [4.146, 8.534, 19.239], [5.948, 1.572, 24.706], [7.697, 8.116, 24.35], [4.196, 1.611, 22.754], [9.52, 0.362, 21.061], [7.699, 9.583, 22.956], [5.949, 6.822, 24.72], [9.577, 9.682, 19.252], [0.696, 2.868, 24.344], [4.292, 3.296, 19.345], [5.948, 10.7, 23.237], [0.699, 6.867, 22.768], [9.445, 9.267, 24.778], [2.446, 10.703, 23.243], [5.945, 4.014, 24.767], [7.746, 6.861, 20.723], [2.386, 8.183, 20.914], [7.289, 6.544, 18.648], [9.404, 5.753, 21.107], [2.445, 1.576, 24.711], [9.446, 0.204, 23.244], [7.88, 1.719, 20.619], [2.45, 5.457, 23.244], [4.215, 0.526, 19.088], [9.443, 1.573, 24.717], [4.408, 6.518, 15.463], [2.404, 2.995, 21.12], [7.702, 0.256, 19.159], [6.017, 5.654, 13.395], [2.455, 4.074, 16.078], [2.945, 1.146, 15.432], [2.533, 8.779, 14.665], [9.413, 4.234, 17.933], [5.728, 1.536, 16.723], [10.492, 4.521, 14.115], [1.838, 10.272, 15.855], [6.935, 3.14, 19.549], [8.122, 9.57, 14.404], [6.288, 8.891, 17.654], [3.878, 4.801, 12.101], [4.371, 8.229, 14.6], [8.965, 3.227, 14.065], [0.736, 8.639, 12.265], [0.734, 6.923, 13.163], [9.19, 8.206, 20.531]]}, "run_times": ["melt and quench of 2 cells with the learned potential PET-MAD, 64 runs (162 atoms): 2,031 to 5,428 s each on 4 vCPUs (AMD EPYC, Intel Xeon).", "r²SCAN relaxation, 127 runs (162 atoms): 138 to 1,164 s each on 16 vCPUs (AMD EPYC, Intel Xeon).", "HSE06 single point, 4 runs (162 atoms): 661 to 1,314 s each on 16 vCPUs (AMD EPYC, Intel Xeon)."]}